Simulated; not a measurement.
{"formula": "Cs3Li2PuBr9", "space_group": "P-3m1", "property": "magnetic ordering temperature, exchange couplings and magnons", "method": {"name": "r²SCAN+U (U = 1 eV on Pu) fit to collinear orders' energies, with a classical Monte Carlo", "program": "The DFT code and UppASD 6.0.2", "known_error": "Our tests had too few crystals with such spins to give its error."}, "notes": ["These values belong to the calculated collinear order, which may well not be the real one, and another order would have others.", "The couplings are from the energies of collinear orders, with the relaxed crystal held. 6 runs were made, in cells of up to 30 atoms. The k-meshes have 18 to 36 points.", "The Curie–Weiss temperature is much rougher than an ordering temperature, and can have the wrong sign where couplings compete.", "With the same couplings, quantum spins S would have mean-field and Curie–Weiss temperatures (S + 1)/S times as large as these classical ones.", "With a U the couplings and magnons may still be too strong. Classical spins order too low, which can hide that in the temperature.", "The remaining notes are on the crystal's structure and ground state.", "r²SCAN+U can choose the wrong magnetic order, or give one to a crystal that really has none."], "caution": "Some of these results are doubtful; see the notes after them.", "values": {"neel_temperature_K": null}, "structure": {"cell": {"a": 7.837, "c": 9.867}, "sites": [["Cs", "1a", 0, 0, 0], ["Cs", "2d", "1/3", "2/3", 0.3044], ["Li", "2d", "1/3", "2/3", 0.8986], ["Pu", "1b", 0, 0, 0.5], ["Br", "3e", 0.5, 0, 0], ["Br", "6i", 0.1649, 0.8351, 0.6639]], "relaxed_in": "r²SCAN+U (U = 1 eV on Pu)", "starting_structure": "a calculated one from the Alexandria database"}, "ground_state": {"method": "r²SCAN+U", "program": "dft", "energy_above_hull_meV_per_atom": 18, "magnetic_order": "antiferromagnetic"}, "notes_on_the_results": {"notes": ["Because of the f moments of Pu, none of the figures below is given as a value.", "They are fitted to E = −Σ J e·e over pairs of unit vectors, so a positive J favours parallel spins. There are 2 couplings, out to 9.9 Å, which take in those of longer bonds. Of the couplings, 1 is too small to tell from none, and taken as none. The fit misses the energies by 0.03 meV per spin, where those energies span 1.1 meV per spin. So large a misfit could hide weak couplings that matter, so the results are rough. The spins are Pu 4.0 μB, by the orders' net moments. Spin–orbit coupling is left out, and the functional describes the f moments of Pu badly, so what follows may be far from the truth.", "The chief couplings in meV, each with the first atom's number of such neighbours and how their spins lie: Pu–Pu −0.26 (6 at 7.84 Å, 67% opposed).", "All of one atom's couplings add up to: Pu +0.51 meV. In such a sum each counts as positive where it favours this order. In the model, parallel spins lie 1.0 meV per spin above this order, with the structure held.", "Cooled in UppASD, the model ends in a spiral or canted state, 0.13 meV per spin below this order. That gain is 33.3% of the cooled state's energy. In that state the Pu–Pu pairs at 7.84 Å that are parallel in this order have a mean cosine of −0.50, and the Pu–Pu pairs at 7.84 Å that are opposed in this order have a mean cosine of −0.50.", "In a classical Monte Carlo (UppASD) the cooled state orders at 0.91 K, against 3.0 K in mean field. That state isn't the collinear order that was calculated. In one direction its order has next to no stiffness, since its layers or chains are hardly coupled or since couplings cancel, and a lone layer or chain of such spins never quite orders. So the Monte Carlo's figure is only an estimate: the temperature at which the order spreads across the finite sample that was simulated, or across one of its layers. Whether and where the real crystal orders would depend on its anisotropy and on quantum fluctuations, which are left out. The Curie–Weiss temperature is −5.9 K for these classical spins.", "The remaining notes are on the crystal's structure and ground state.", "The ground state's moments on plutonium are the spins alone, without the orbital moments that spin–orbit coupling brings. The real moments on plutonium, and their order, may be quite different, or they may vanish.", "The spins lie 7.8 Å or more apart and hardly couple, so they would be paramagnetic at all but the lowest temperatures."]}, "run_times": {"this_property": ["r²SCAN+U single point, 6 runs (30 atoms, spin-polarised): from 17 s to 1.8 min (both of those: 18 k-points) on 16 vCPUs, summing to 6.1 min.", "UppASD, classical Heisenberg Monte Carlo temperature scan with the model's ground state (2 spins and 6 couplings per cell, supercells of some thousands of spins): 68 s on 16 vCPUs (AMD EPYC).", "Together these used 1.9 vCPU-hours."]}}